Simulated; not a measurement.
{"formula": "CaMg(CO3)2", "space_group": "R-3", "property": "the elastic constants, and the bulk, shear and Young's moduli", "method": {"name": "small strains, starting from the crystal as relaxed in BLYP", "program": "our DFT code", "run_in": "BLYP", "as_run": ["Our DFT code strained the relaxed crystal, in BLYP."], "by_quantity": ["bulk modulus: BLYP, Hill's mean"], "in_general": "The cell is strained slightly along each independent direction, its atoms are relaxed, and the elastic constants are read from the stresses, in the ground state's own method and magnetic order. The moduli are Hill's means for a dense polycrystal at 0 K. They say how a perfect crystal gives at first, and nothing of when it yields or breaks. Our DFT code, VASP or ABINIT gives the forces and stresses, and our own scripts fit the constants to them. Outside our DFT code they also relax the atoms, and they correct VASP's stress for its cutoff."}, "notes": ["Our DFT code strained the relaxed crystal, in BLYP."], "structure": {"cell": {"a": 4.883, "c": 16.381}, "sites": [["Ca", "3a", 0, 0, 0], ["Mg", "3b", 0, 0, 0.5], ["C", "6c", 0, 0, 0.2427], ["O", "18f", 0.0331, 0.2808, 0.2437]], "relaxed_in": "BLYP", "starting_structure": "a measured one from the Crystallography Open Database"}, "values": {"bulk_modulus_in_GPa": 84, "shear_modulus_in_GPa": 43, "Young's_modulus_in_GPa": 110}, "notes_on_the_results": {"notes": ["Elastic constants in GPa (atoms relaxed under strains of about 1%, x along a and y in the plane of a and b): C₁₁ = 183, C₁₂ = 61.3, C₁₃ = 49.4, C₃₃ = 104, C₄₄ = 35.7, C₁₄ = 14.6, C₁₅ = −10.3.", "A polycrystal, by Hill's mean: bulk modulus 84.4 GPa, shear modulus 42.9 GPa, Young's modulus 110 GPa, Poisson's ratio 0.28."]}, "run_times": {"this_calculation": ["Our DFT code, BLYP relaxation in a fixed cell for the elastic constants, 4 runs (10 atoms, 196 k-points): from 11 s (5 steps) to 17 s (6 steps) on 16 vCPUs (Intel Xeon), summing to 55 s."]}}